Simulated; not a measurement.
{"formula": "Rb2O", "space_group": "Fm-3m", "property": "relaxed structure and ground state", "method": {"name": "vdW-DF3-opt2", "program": "VASP 6.6.1", "in_general": "The crystal is relaxed with density functional theory in VASP, a plane-wave PAW code, using vdW-DF3-opt2, a nonlocal van der Waals functional, with spin. DFT starts from a learned potential's guess (PET-MAD or PET-OMat) where that lies near the starting structure, and from the starting structure too where the guess goes far. A few collinear magnetic orders are tried wherever a moment survives, and the relaxation keeps the starting symmetry unless such an order lowers it. All this is at 0 K, for perfectly ordered crystals, without zero-point energy, spin–orbit coupling or a Hubbard U. VASP gives the energies, forces and stresses, and our own optimiser moves the atoms and the cell, with the stress corrected for the finite cutoff."}, "structure": {"cell": {"a": 6.72}, "sites": [["Rb", "8c", 0.25, 0.25, 0.25], ["O", "4a", 0, 0, 0]], "relaxed_in": "vdW-DF3-opt2", "starting_structure": "a measured one from the Crystallography Open Database", "before_relaxation": {"space_group": "Fm-3m", "cell": {"a": 6.74}, "sites": [["Rb", "8c", 0.25, 0.25, 0.25], ["O", "4a", 0, 0, 0]]}}, "values": {"volume_Å3_per_atom": 25.29, "density_g_per_cm3": 4.09, "formation_energy_eV_per_atom": -1.1, "band_gap_eV": 1.31, "least_direct_gap_eV": 2.0, "magnetic_order": "none"}, "measured": ["Measured at an unlisted temperature: a = 6.740 Å (Wyckoff, Crystal Structures, volume 1, 1963; COD 9009067). The relaxed volume is 0.9% smaller."], "notes_on_the_results": {"notes": ["Relaxed Rb₂O: space group Fm-3m, 3 atoms in the primitive cell, 25.29 Å³ per atom, 4.09 g/cm³", "Neighbours: Rb has 4 O at 2.91 Å [RbO₄ tetrahedron]. O has 8 Rb at 2.91 Å [ORb₈ cube]. The shortest Rb–Rb distance is 3.36 Å.", "Formation energy: −1.100 eV per atom, from bcc Rb (space group Im-3m) and O₂ molecules.", "Magnetism: no moments survive from a start with parallel spins.", "Band gap (vdW-DF3-opt2): 1.31 eV, indirect, from X to Γ. The least direct gap is 2.00 eV, at Γ."]}, "run_times": {"this_calculation": ["VASP, vdW-DF3-opt2 single point, 2 runs (3 atoms): 17 s (7×7×7 k-mesh) and 19 s (4×4×4 k-mesh, spin-polarised, light settings) on 16 vCPUs (AMD EPYC).", "The learned potential PET-OMat, finite-difference Hessian to precondition DFT's relaxation (3 atoms): 9 s on 4 vCPUs (Intel Xeon).", "VASP, vdW-DF3-opt2 relaxation (3 atoms, 4×4×4 k-mesh, 3 steps): 32 s on 16 vCPUs (AMD EPYC).", "VASP, vdW-DF3-opt2 single point with band energies (3 atoms, 5×5×5 k-mesh, bands at 65 k-points): 24 s on 16 vCPUs (AMD EPYC).", "Together these used 25 vCPU-minutes."]}}